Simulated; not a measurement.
{"formula": "Ga2Te5", "space_group": "Cmc2_1", "property": "lattice thermal conductivity", "of": {"temperature_K": 600}, "method": {"name": "the phonons' Boltzmann equation with three-phonon, four-phonon and isotope scattering, and wave-like tunnelling between branches, on forces from r²SCAN+rVV10", "program": "The DFT code, phono3py 4.13 and FourPhonon 1.3, with our own scripts for the force constants", "known_error": "In our test of r²SCAN+rVV10 near 300 K on 14 crystals of layers or chains, and none of molecules, it was typically a factor of 1.4 from the measured value, and mostly too high."}, "notes": ["The conductivity is a mean over directions, for the perfect lattice as it is at 0 K, whether or not that survives to this temperature.", "The force constants were fitted to the forces in 100 randomly displaced supercells, with Born charges found by perturbation theory with r²SCAN.", "Across weak bonds the value is the least sure: in three layered crystals, other random supercells moved it by 11 to 24%, and the ratio of the best direction to the worst by up to 37%.", "The strongest bonds set the cubic forces' share, which says little of a loosely held atom.", "The carriers' medians are weighted by the heat that each mode carries, and that of the free path needn't be the product of the other two. These medians follow whichever modes still carry the heat, so more scattering can raise them.", "The carriers' speed along a direction is only its part that way, and the figures that name no direction are of the mean.", "Branches are counted from the lowest at each wavevector.", "The phonons' mesh has 450 wavevectors, and a listed mode's share of the heat is that of all its equivalent wavevectors together. The modes nearest Γ also stand for the longer waves that the mesh misses, so their shares, and those of the lowest frequencies, depend on the mesh. The four-phonon rates are sampled at random, so the lifetime and share of a mode that is scattered mostly that way can be far off.", "Tunnelling between branches is in the conductivity, and is left out of the shares of the heat and of the medians.", "An element's sites are numbered in the order in which the structure lists them.", "Wavevectors q are in the reciprocal axes of the conventional cell.", "The values leave out spin–orbit coupling.", "The remaining notes are on the crystal's structure and ground state.", "Without spin–orbit coupling, a narrow gap in r²SCAN+rVV10 of a compound of Sb, Te, Hg or Tl can be too wide as well as too narrow."], "caution": "The crystal's structure or ground state is in some doubt; see the notes after the results.", "structure": {"cell": {"a": 4.163, "b": 16.073, "c": 13.551}, "sites": [["Ga", "4a", 0, 0.0042, 0], ["Ga", "4a", 0, 0.3868, 0.343], ["Te", "4a", 0, 0.014, 0.802], ["Te", "4a", 0, 0.1442, 0.5707], ["Te", "4a", 0, 0.239, 0.2692], ["Te", "4a", 0, 0.3083, 0.9193], ["Te", "4a", 0, 0.3969, 0.5416]], "relaxed_in": "r²SCAN+rVV10", "starting_structure": "a guess, made by putting other elements into another crystal's structure, and relaxing or resizing it with learned potentials"}, "values": {"conductivity_W_per_m_K": 1.2, "conductivity_by_axis_W_per_m_K": {"a": 2.7, "b": 0.7, "c": 0.37}, "isotopically_pure_conductivity_W_per_m_K": 1.3, "conductivity_in_100_nm_grains_W_per_m_K": 1.0, "conductivity_by_axis_within_one_100_nm_grain_W_per_m_K": {"a": 2.3, "b": 0.54, "c": 0.27}, "frequency_below_which_heat_is_carried_in_100_nm_grains_cm-1": {"50%": 38, "90%": 91}, "percent_of_heat_by_the_lowest_three_branches_in_100_nm_grains": 39, "lattice_thermal_diffusivity_mm2_per_s": 0.98, "isochoric_heat_capacity_MJ_per_m3_K": 1.27, "heat_carriers": {"median_free_path_nm": 12, "median_speed_km_per_s": 1.3, "median_lifetime_ps": 9.1, "percent_of_heat_capacity_that_carries_half_the_heat": 3.0}, "heat_carriers_along_the_best_direction": {"median_speed_km_per_s": 1.2, "median_lifetime_ps": 7.3, "percent_of_heat_capacity_that_carries_half_the_heat": 3.5}, "heat_carriers_along_the_worst_direction": {"median_speed_km_per_s": 0.93, "median_lifetime_ps": 22, "percent_of_heat_capacity_that_carries_half_the_heat": 0.2}, "frequency_below_which_heat_is_carried_cm-1": {"50%": 32, "90%": 85}, "percent_of_heat_by_frequency_cm-1": {"0 to 20": 27, "20 to 40": 34, "40 to 60": 18, "60 to 80": 9, "80 to 100": 5, "100 to 120": 2, "over 120": 5}, "percent_of_heat_by_branch": {"1": 13, "2": 19, "3": 13, "4": 9, "5": 8, "6": 4, "7 to 42": 33}, "modes_that_carry_the_most_heat": [{"branch": 3, "at": "q = (1/15, 0, 0)", "equivalent_wavevectors": 2, "frequency_cm-1": 18, "speed_km_per_s": 3.1, "lifetime_ps": 37, "percent_of_heat": 2.2}, {"branch": 4, "at": "q = (1/15, 1/3, 1/5)", "equivalent_wavevectors": 8, "frequency_cm-1": 26, "speed_km_per_s": 2.5, "lifetime_ps": 14, "percent_of_heat": 1.9}, {"branch": 2, "at": "q = (1/15, 0, 0)", "equivalent_wavevectors": 2, "frequency_cm-1": 10, "speed_km_per_s": 1.8, "lifetime_ps": 95, "percent_of_heat": 1.9}, {"branch": 3, "at": "q = (1/15, 0, 1/5)", "equivalent_wavevectors": 4, "frequency_cm-1": 19, "speed_km_per_s": 2.8, "lifetime_ps": 22, "percent_of_heat": 1.8}, {"branch": 4, "at": "q = (1/15, 1/3, 0)", "equivalent_wavevectors": 4, "frequency_cm-1": 25, "speed_km_per_s": 2.7, "lifetime_ps": 17, "percent_of_heat": 1.6}, {"branch": 2, "at": "q = (0, 1/3, 0)", "equivalent_wavevectors": 2, "frequency_cm-1": 12, "speed_km_per_s": 1.7, "lifetime_ps": 65, "percent_of_heat": 1.6}, {"branch": 3, "at": "q = (0, 1/3, 0)", "equivalent_wavevectors": 2, "frequency_cm-1": 16, "speed_km_per_s": 2.2, "lifetime_ps": 35, "percent_of_heat": 1.4}, {"branch": 2, "at": "q = (1/15, 0, 1/5)", "equivalent_wavevectors": 4, "frequency_cm-1": 12, "speed_km_per_s": 1.6, "lifetime_ps": 49, "percent_of_heat": 1.4}], "heat_capacity_weighted_anharmonic_linewidth_percent_of_frequency": 3.6, "that_linewidth_without_four_phonon_scattering_percent": 2.4, "cubic_forces_at_classical_thermal_displacements_percent_of_harmonic": 26, "four_phonon_percent_of_heat_carrying_phonons_scattering": 17, "tunnelling_percent_of_conductivity": 8}, "ground_state": {"method": "r²SCAN+rVV10", "program": "dft", "energy_above_hull_meV_per_atom": 8, "magnetic_order": "none"}, "notes_on_the_results": {"notes": ["The conductivity would be 24% higher without four-phonon scattering, and 5% lower in the relaxation-time approximation.", "Our own correction for the longest sound waves, which phono3py's mesh samples poorly, gives 9% of the conductivity.", "The grains' walls are taken to scatter every phonon. The conductivity in grains includes 0.10 W/(m K) of tunnelling, which was calculated again with the walls' scattering added to the modes' widths. The values by axis within one grain include tunnelling.", "Tunnelling isn't calculated again for the mean values without four-phonon scattering and with one isotope of each element, but is held at 0.10 W/(m K).", "By the fitted force constants, the lowest optical mode at Γ is 17 cm⁻¹, moving the atoms mostly along a, with 79% of its kinetic energy on Te (22% on Te4 and 19% on Te1) and 21% on Ga (10% on Ga1 and 10% on Ga2); and the lowest mode of the waves that double the cell, at q = (0, 0, 1/2), is 12 cm⁻¹, moving the atoms mostly along a, with 80% of its kinetic energy on Te (20% on Te4 and 18% on Te1) and 20% on Ga. Under 40 cm⁻¹ the fit can be off by tens of cm⁻¹, and can hide a weak instability. A mode can be low because its atoms are heavy, so these shares needn't show which atom is held most loosely.", "A separate calculation of its harmonic spectrum, by frozen waves, found no imaginary mode at its own wavevectors.", "The remaining notes are on the crystal's structure and ground state.", "The crystal lies 8 meV per atom above another structure of this formula, one from the Materials Project in space group I4/m."]}, "run_times": {"this_property": ["Drawing of randomly displaced supercells: 1 s on 4 vCPUs (AMD EPYC).", "r²SCAN+rVV10 single point, 104 runs: from 18 s (42 atoms, 2×2×2 k-mesh) to 2.9 min (70 atoms, 12 k-points) on 16 vCPUs, summing to 1.8 h.", "r²SCAN DFPT permittivity and Born charges with their ground state (14 atoms, 81 k-points, 144-point k-mesh for the density and further k-points of its own for the field's response): 1.8 min on 16 vCPUs (AMD EPYC).", "phono3py and FourPhonon, phonon Boltzmann transport with three-phonon scattering and randomly sampled four-phonon processes, after a fit of force constants to given forces (14 atoms, 450 three-phonon q-points): 3.6 min on 16 vCPUs (AMD EPYC).", "Together these used 30 vCPU-hours."]}}